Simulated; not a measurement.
{"formula": "CsBr", "space_group": "Pm-3m", "property": "relaxed structure and ground state", "method": {"name": "HSEsol", "program": "dft", "in_general": "The crystal is relaxed with density functional theory in a plane-wave PAW code, using HSEsol, a hybrid of PBEsol with a quarter of exact exchange at short range, with spin. DFT starts from a learned potential's guess (PET-MAD or PET-OMat) where that lies near the starting structure, and from the starting structure too where the guess goes far. A few collinear magnetic orders are tried wherever a moment survives, and the relaxation keeps the starting symmetry unless such an order lowers it. All this is at 0 K, for perfectly ordered crystals, without zero-point energy, spin–orbit coupling, a Hubbard U or long-range dispersion forces. Here r²SCAN relaxes each crystal first and searches its magnetic orders. HSEsol then relaxes it again on a coarser k-mesh, and its energy is corrected to the usual mesh by the change that r²SCAN shows between the two. In HSE06, where we tested it, that leaves an error of about 2 meV per atom in an insulator, and up to 20 in a metal. Where both functionals give a crystal no moments and a gap of over 0.15 eV, and r²SCAN shows that the coarser mesh displaces its structure, that is corrected in the same way.", "caveats": ["HSEsol keeps HSE06's screening length, which HSE06's authors chose partly by its agreement with 13 solids' measured band gaps, and this crystal may have been among them."]}, "structure": {"cell": {"a": 4.249}, "sites": [["Cs", "1a", 0, 0, 0], ["Br", "1b", 0.5, 0.5, 0.5]], "relaxed_in": "HSEsol", "starting_structure": "a measured one from the Crystallography Open Database", "before_relaxation": {"space_group": "Pm-3m", "cell": {"a": 4.286}, "sites": [["Cs", "1a", 0, 0, 0], ["Br", "1b", 0.5, 0.5, 0.5]]}}, "values": {"volume_Å3_per_atom": 38.35, "density_g_per_cm3": 4.61, "formation_energy_eV_per_atom": -1.927, "band_gap_eV": 5.63, "least_direct_gap_eV": 5.63, "magnetic_order": "none"}, "measured": ["Measured at an unlisted temperature: a = 4.286 Å (Wyckoff, Crystal Structures, volume 1, 1963; COD 9008788). That cell is probably in the old kX units, and so may be 0.2% too short. The relaxed volume is 2.6% smaller."], "notes_on_the_results": {"notes": ["Relaxed CsBr: space group Pm-3m, 2 atoms in the primitive cell, 38.35 Å³ per atom, 4.61 g/cm³", "Neighbours: Cs has 8 Br at 3.68 Å [CsBr₈ cube]. Br has 8 Cs at 3.68 Å.", "Formation energy: −1.927 eV per atom, from bcc Cs (space group Im-3m) and solid Br₂ (space group Cmce).", "Magnetism: no moments.", "r²SCAN had relaxed the crystal to 40.42 Å³ per atom.", "Band gap (HSEsol): 5.63 eV, direct, at Γ. On this structure r²SCAN's gap is 5.37 eV, and direct."]}, "run_times": {"this_calculation": ["The learned potential PET-MAD, first guess at the structure, which DFT may not use (2 atoms): 14 s on 4 vCPUs (Intel Xeon).", "r²SCAN single point, 3 runs (2 atoms): from 1 s (500 k-points) to 2 s (108 k-points, spin-polarised) on 4 vCPUs (Intel Xeon), summing to 4 s.", "r²SCAN relaxation, 2 runs (2 atoms): 3 s (108 k-points, 4 steps) and 3 s (500 k-points, 3 steps) on 4 vCPUs (Intel Xeon).", "HSEsol relaxation (2 atoms, 54 k-points, 5 steps): 10 s on 16 vCPUs (Intel Xeon).", "r²SCAN single point with band energies, 2 runs (2 atoms, 108 k-points): 1 s (bands at 2 k-points) and 2 s (bands at 48 k-points) on 4 vCPUs (Intel Xeon).", "HSEsol single point with band energies (2 atoms, 54 k-points, bands at 2 k-points): 3 s on 16 vCPUs (Intel Xeon).", "Together these used 5.3 vCPU-minutes."]}}